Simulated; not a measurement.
{"formula": "BaMnSi", "space_group": "P4/nmm", "property": "band gap", "method": {"name": "HSE06, without phonons or spin–orbit coupling", "program": "dft", "known_error": "In our tests HSE06 closed several narrow gaps, of up to 0.3 eV, and an optical one of 0.75 eV. A zero can also be false where the real crystal has a lower symmetry."}, "notes": ["The remaining notes are on the crystal's structure and ground state.", "r²SCAN+rVV10 can give a metal moments that are too large, or that the real one lacks, and can choose the wrong order.", "r²SCAN's large moments on Mn made several metals' volumes over 5% too large in our tests."], "caution": "The crystal's structure or ground state is in some doubt; see the notes after the results.", "structure": {"origin_choice": 2, "cell": {"a": 4.41, "c": 7.863}, "sites": [["Ba", "2c", 0.25, 0.25, 0.3307], ["Mn", "2a", 0.75, 0.25, 0], ["Si", "2c", 0.25, 0.25, 0.8229]], "relaxed_in": "r²SCAN+rVV10", "starting_structure": "a calculated one from the Alexandria database"}, "values": {"band_gap_eV": 0.0}, "ground_state": {"method": "r²SCAN+rVV10", "program": "dft", "energy_above_hull_meV_per_atom": 0, "band_gap_eV": 0.0, "magnetic_order": "antiferromagnetic"}, "notes_on_the_results": {"notes": ["The bands touch, cross or nearly do, so any gap is under 0.05 eV.", "The band edges aren't followed once the gap has closed, so how far the bands overlap or have crossed is unknown.", "The remaining notes are on the crystal's structure and ground state.", "The crystal's relaxation moved far from the starting structure.", "The crystal's strongest bonds, judged by their lengths, formed layers before its relaxation, and now form a three-dimensional network."]}, "run_times": {"this_property": ["HSE06 single point with band energies (12 atoms, 50 k-points, bands at 5 k-points, spin-polarised): 33 s on 16 vCPUs (AMD EPYC).", "HSE06 single point (12 atoms, 50 k-points, spin-polarised): 21 s on 16 vCPUs (AMD EPYC).", "Together these used 14 vCPU-minutes."]}}